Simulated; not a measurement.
{"formula": "CeNdOsI", "space_group": "R3m", "property": "magnetic ground state among collinear orders", "method": {"name": "r²SCAN+rVV10", "program": "our DFT code", "known_error": "On compounds of Ce, Yb and the actinides in our tests, it told rightly whether a magnet has a net moment or is an antiferromagnet in 29 of 41, and gave moments to 30 of 43 that have no magnetic order."}, "notes": ["The moments are spins alone, and a site's is that within a sphere whose radius is about 0.4 of its atom's shortest bond.", "The polarisation is averaged over about 0.1 eV.", "Nd is calculated as trivalent, with its 4f electrons held in the core, so their moment and levels are left out. Its PAW file is pslibrary's, regenerated with an added f projector that was set by agreement with VASP."], "caution": "Some of these results are doubtful; see the notes after them.", "values": {"magnetic_order_without_the_4f_moments_of_Nd": "ferromagnetic", "kind_of_order_is_decided_in_this_method": false, "net_moment_without_the_4f_moments_of_Nd_μB_per_formula_unit": 0.24, "magnetisation_without_the_4f_moments_of_Nd_T": 0.024, "site_moments_without_the_4f_moments_of_Nd_μB": {"Ce": 0.2, "Os": -0.05}, "spin_polarisation_at_fermi_level_percent_without_the_4f_moments_of_Nd": 26, "list_of_orders": [{"order": "parallel spins", "energy_meV_per_magnetic_atom": 0}, {"order": "no moments", "energy_meV_per_magnetic_atom": 1.2}]}, "structure": {"cell": {"a": 4.086, "c": 24.107}, "sites": [["Ce", "3a", 0, 0, 0], ["Nd", "3a", 0, 0, 0.2102], ["Os", "3a", 0, 0, 0.6144], ["I", "3a", 0, 0, 0.4388]], "relaxed_in": "r²SCAN+rVV10", "starting_structure": "a calculated one from the Alexandria database"}, "ground_state": {"method": "r²SCAN+rVV10", "program": "our DFT code", "energy_above_hull_meV_per_atom": 57}, "notes_on_the_results": {"notes": ["By their coarse meshes of k-points, the list's energies can be several meV off.", "r²SCAN leaves the 4f electron of trivalent Ce at the Fermi level, which can make an insulator a metal. A partly filled 4f shell has several states in r²SCAN, and a calculation can end in one that is up to 0.1 eV per atom above the lowest. Nd is really divalent in salts such as its diiodide, but is held trivalent here. This crystal's salt-forming anions can't take three electrons from each Nd, so it may really hold Nd²⁺, with another gap, volume and energy, or lie above a mixture that does.", "The magnetic order is undecided, since the lowest states are too close to rank with confidence. The values are for one of them. DFT often gives a metal weak moments, outside its 4f shells, that the real one lacks, so this one's may not be real.", "This is the lowest state found from five collinear starts. The list's distances and energies, per Ce, are from rougher runs with fewer k-points, on the structure relaxed from parallel spins. With the two compared states relaxed and with the full k-points, the best other state lies 2.7 meV per Ce higher.", "It has no run with spin–orbit coupling, since our DFT code can't add it with our PAW files that hold 4f electrons in the core, and we didn't run VASP with it on such a magnet."]}}